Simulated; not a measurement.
{"formula": "Ag4AuSb", "space_group": "Pm", "property": "orbital make-up of the electronic states", "method": {"name": "r²SCAN, with Löwdin's projections of the states", "program": "our DFT code", "known_error": "In our tests on 61 crystals, our DFT code and VASP agreed within 0.05 eV on a centre and 1 point on a share nine times in ten, but another choice of orbitals often changes a share by 10 to 60% of itself, and typically moves a centre by 0.1 eV, or by 0.3 for an early metal's d and 0.7 for a metal's p."}, "notes": ["Our DFT code projects the states on free atoms' orbitals, made orthogonal by Löwdin's method, and our own script averages over energy, so counts and shares are approximate.", "A shell's centre is the mean energy of the middle 80% of its filled states, over all its element's atoms, and its marks are the means around their 10% and 90% points. Its count includes its share of the bonds, so a formally empty shell has one too.", "Energies are from the Fermi level, and states are counted down to −12 eV, or −17 for Sb 5s and Sb 5p. A shell may have gaps between its marks, so its centre is a mean and needn't be a level. Weight in a distant band can pull a mark far out, and the centre too.", "Densities of states are of both spins, and are converged to about 5%, except beside narrow peaks and in dips. Those at the Fermi level are averaged over about 0.1 eV, so beside a steep edge they take in its tail.", "These states are calculated without spin–orbit coupling, which would split Au 5d and Sb 5p.", "The remaining notes are on the crystal's structure and ground state.", "The crystal's structure is within 0.1 Å of space group Amm2."], "caution": "Some of these results are doubtful; see the notes after them.", "values": {"filled_shells": {"Ag 4d": {"electrons_per_atom": 9.9, "centre_eV": -4.8, "lower_mark_eV": -6.1, "upper_mark_eV": -3.4}, "Au 5d": {"electrons_per_atom": 9.8, "centre_eV": -4.18, "lower_mark_eV": -6.0, "upper_mark_eV": -2.8}, "Sb 5s": {"electrons_per_atom": 1.8, "centre_eV": -9.34, "lower_mark_eV": -11.7, "upper_mark_eV": -2.4}, "Sb 5p": {"electrons_per_atom": 3.7, "centre_eV": -3.68, "lower_mark_eV": -7.0, "upper_mark_eV": -0.7}}, "states_at_the_fermi_level_per_eV_per_atom": 0.26, "mean_states_per_eV_per_atom_in_ranges_from_the_fermi_level": {"−1.5 to 0 eV": 0.29, "−0.3 to 0 eV": 0.28, "0 to 0.3 eV": 0.25, "0 to 1.5 eV": 0.27}, "shares_at_the_fermi_level_percent": {"Sb 5p": 28, "Ag 4d": 11, "Sb 5s": 4, "Au 5d": 4, "the rest": 53}, "states_at_the_fermi_level_per_eV_per_atom_of_its_element": {"Ag 4d": 0.043, "Au 5d": 0.063, "Sb 5s": 0.064, "Sb 5p": 0.44}}, "structure": {"cell": {"a": 3.036, "b": 4.755, "c": 8.022, "beta": 100.43}, "sites": [["Ag", "1a", 0, 0, 0], ["Ag", "1a", 0.3056, 0, 0.6314], ["Ag", "1b", 0.1064, 0.5, 0.2161], ["Ag", "1b", 0.756, 0.5, 0.5257], ["Au", "1a", 0.6531, 0, 0.3162], ["Sb", "1b", 0.4218, 0.5, 0.8589]], "relaxed_in": "r²SCAN", "starting_structure": "a calculated one from the Alexandria database"}, "ground_state": {"method": "r²SCAN", "program": "our DFT code", "energy_above_hull_meV_per_atom": 89, "magnetic_order": "none"}, "notes_on_the_results": {"notes": ["Within 1.5 eV of the Fermi level the density of states, per eV and atom and averaged over about 0.1 eV, is highest (0.35) at the lower end of that range. Within 1.5 eV of the Fermi level it is lowest (0.23) at +0.80 eV.", "The rest of the states lies in shells that aren't named, such as most elements' outer s, or in no orbital, as between the atoms. At the Fermi level it is so large that the named shells are a poor description. Most metals' empty p shells aren't projected on, so their neighbours' counts and shares take in part of that weight."]}, "run_times": {"this_property": ["Our DFT code, r²SCAN single point with density of states (6 atoms, 480 k-points, 2,772-point k-mesh for the density of states): 52 s on 16 vCPUs (AMD EPYC)."]}}